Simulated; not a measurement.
{"material": "P6₃/m Nb₃Se₄(10-10) on Pnma Co₂Si(100)", "family": "joints between two conductors", "design": {"substrate": "Co2Si", "film": "Nb3Se4", "fit": 1}, "method": "One abrupt interface between two stoichiometric slabs in vacuum, at 0 K, with the film strained to the substrate. Indices are on the axes of each space group's standard setting. Each crystal was relaxed beforehand in r²SCAN+rVV10 in VASP. The learned potential PET-MAD ranked its faces and endings, and with D3 chose the arrangement, and but for magnetic metals and some other magnets set the film's thinning and inner displacements and each slab's far face, which DFT holds as they are. r²SCAN+rVV10 in our DFT code (PAW, 480 eV, dipole correction) relaxed up to 6 Å on each side of the interface, and the same atoms of each slab alone, for up to three pairs of endings. The values are those of the pair with the highest work of separation less the cost of its two cuts, which is the potential's less what the bare slabs gain in DFT.", "check_against_measurements": {"summary": "The works were compared with published values for 30 pairs. The 6 pairs of solid elements, whose values rest on estimated surface energies, were 0.27 J/m² off (root mean square), but the 24 of a metal on a carbide, nitride or boride, mostly measured as liquid drops and then raised by 28% (the median by which the solid metals' calculated surface energies exceed their liquids' measured surface tensions), were 1.3 J/m² too high on average, and their differences hardly beat predicting none (1.15 against 1.26 J/m²). The work functions of 41 faces, nearly all of elements, were 0.31 eV off, and 0.11 eV too low on average. Works between other compounds, and the distance, are unchecked. About a fifth of the library was added after this comparison: most of its magnets, ordered alloys and semimetals, every crystal of over 24 atoms, and those with Pr, Nd or a noble gas.", "properties": {"work of separation": {"bar": "missed, with an error in a change of 1.18 J/m², against a bar of 0.45 and 1.44 for predicting no change", "least_change_taken_as_resolved": "1.45 J/m²"}, "contact potential": {"bar": "missed, with an error in a change of 0.41 eV, against a bar of 0.30 and 0.82 for predicting no change", "least_change_taken_as_resolved": "0.45 eV"}}}, "warnings": ["Co₂Si is taken to have no magnetic order, and so has no spin here, whether or not r²SCAN would give it a moment.", "Nothing tests how far the two crystals would react in time, or whether this interface could be grown. Other faces, endings or oxygen contents can give very different values."], "caution": "Some of these results are doubtful; see the notes after them.", "substrate": {"formula": "Co2Si", "space_group": "Pnma", "lattice_lengths_A": [4.798, 3.659, 6.982], "face": "(100)", "cells_in_the_ending": 1, "outer_planes_before_relaxing": "Co, Co at 0.4 Å, CoSi at 1.1 Å, CoSi at 1.7 Å", "on_the_relaxed_bare_face": "each element's outermost atom lies at a depth of 0.0 Å for Co and 0.8 Å for Si", "bare_work_function_eV": 4.05}, "film": {"formula": "Nb3Se4", "space_group": "P6_3/m", "lattice_lengths_A": [10.063, 10.063, 3.47], "face": "(10-10)", "cells_in_the_ending": 1, "outer_planes_before_relaxing": "Nb, Se at 0.4 Å, Se at 1.5 Å, Nb at 1.9 Å", "on_the_relaxed_bare_face": "each element's outermost atom lies at a depth of 0.0 Å for Nb and 0.1 Å for Se", "note": "The lattice lengths are the unstrained crystal's, and the bare levels the strained film's.", "bare_work_function_eV": 3.57}, "fit": "3 cells of Nb₃Se₄(10-10) on 4 of Co₂Si(100), with [1-210] along [021], in 102.2 Å² and 204 atoms; the film is strained by +1.7% and −4.0% in the plane and +1.3% along its normal", "values": {"work_of_separation_J_per_m2": 2.42, "shortest_distance_across_A": 2.27, "contact_potential_eV": -0.49}, "standard_errors": {}, "definitions": {"work_of_separation_J_per_m2": "The energy to part the interface into two relaxed slabs, with the film still strained.", "shortest_distance_across_A": "The shortest distance between an atom of the substrate and one of the film.", "contact_potential_eV": "The film's work function less the substrate's, on the bare faces that join."}, "search": ["the learned potential PET-MAD, with D3's dispersion, relaxed 96 placings of 6 pairs of endings, and has a work of separation of 2.62 J/m² for this one", "Co₂Si ends, before relaxing and in one cell of its face, in Co, Co at 0.4 Å, CoSi at 1.1 Å, CoSi at 1.7 Å", "Nb₃Se₄ ends, before relaxing and in one cell of its face, in Nb, Se at 0.4 Å, Se at 1.5 Å, Nb at 1.9 Å"], "other_endings": ["in the same DFT with Co₂Si ending in Co, CoSi at 0.7 Å, CoSi at 1.3 Å, Co at 2.0 Å, which ranks 0.26 J/m² behind: contact potential −0.84 eV and work of separation 2.04 J/m², with a bare work function of 4.41 eV for Co₂Si and Nb–Co nearest across (its joined cell's furthest atom, of Co, moved 0.54 Å)", "in the same DFT with Co₂Si ending in CoSi, CoSi at 0.7 Å, Co at 1.4 Å, Co at 1.8 Å, which ranks 0.46 J/m² behind: contact potential −1.20 eV and work of separation 1.97 J/m², with a bare work function of 4.77 eV for Co₂Si and Se–Co nearest across (its joined cell's furthest atom, of Se, moved 0.42 Å)"], "bonding": "shortest distance across 2.27 Å (Se–Co, the film's atom first); contacts within 1.17 times their covalent radii and 0.7 Å of both atoms' shortest: Se–Co 4.9 per nm² at 2.27–2.56 Å, Nb–Co 11.7 per nm² at 2.34–2.98 Å, Nb–Si 3.9 per nm² at 2.73–3.08 Å", "structure": {"cell_A": [[7.319, 6.982, 0.0], [-7.319, 6.982, 0.0], [0.0, 0.0, 43.2]], "symbols": "Co Si Si Co Co Co Co Si Si Co Co Co Co Si Si Co Co Co Co Si Si Co Co Co Co Si Si Co Co Co Co Si Si Co Co Co Co Si Si Co Co Co Co Si Si Co Co Co Co Si Si Co Co Co Co Si Si Co Co Co Co Si Si Co Co Co Co Si Si Co Co Co Co Si Si Co Co Co Co Si Si Co Co Co Co Si Si Co Co Co Co Si Si Co Co Co Co Si Si Co Co Co Co Si Si Co Co Co Co Si Si Co Co Co Co Si Si Co Co Co Se Se Se Nb Nb Nb Nb Se Se Se Nb Se Se Nb Se Se Se Nb Nb Nb Nb Se Se Se Nb Se Se Nb Se Se Se Nb Nb Nb Nb Se Se Se Nb Se Se Nb Se Se Se Nb Nb Nb Nb Se Se Se Nb Se Se Nb Se Se Se Nb Nb Nb Nb Se Se Se Nb Se Se Nb Se Se Se Nb Nb Nb Nb Se Se Se Nb Se Se Nb", "substrate_atoms": 120, "positions_from_the_learned_potential_A": [[-2.75, 7.46, 7.41], [-2.74, 9.7, 7.54], [6.4, 6.29, 8.0], [-0.91, 10.92, 8.15], [-0.92, 8.59, 8.65], [4.57, 5.4, 9.0], [-2.74, 10.02, 9.76], [-2.74, 7.69, 9.75], [-0.91, 11.21, 10.36], [6.4, 6.54, 10.4], [-0.91, 8.93, 11.07], [4.57, 5.04, 11.43], [-2.75, 7.43, 12.05], [-2.74, 9.74, 12.2], [6.4, 6.24, 12.68], [-0.91, 10.93, 12.81], [-0.91, 8.51, 13.42], [4.57, 5.46, 13.8], [-2.75, 10.02, 14.46], [-2.76, 7.69, 14.46], [-0.9, 11.24, 15.05], [6.4, 6.56, 15.16], [-0.9, 9.0, 15.73], [4.63, 5.04, 16.17], [-2.74, 7.53, 16.69], [-2.73, 9.81, 16.98], [6.43, 6.28, 17.39], [-0.87, 10.91, 17.63], [-0.94, 8.42, 17.93], [4.63, 5.37, 18.51], [-6.41, 7.46, 7.41], [0.92, 2.72, 7.54], [2.74, 6.29, 8.0], [2.75, 3.94, 8.15], [-4.57, 8.59, 8.65], [0.91, 5.4, 9.0], [0.91, 3.04, 9.76], [-6.4, 7.69, 9.75], [2.75, 4.23, 10.36], [2.74, 6.54, 10.4], [-4.57, 8.93, 11.07], [0.91, 5.04, 11.43], [-6.4, 7.43, 12.05], [0.92, 2.75, 12.2], [2.74, 6.24, 12.68], [2.74, 3.94, 12.81], [-4.6, 8.51, 13.47], [0.91, 5.45, 13.81], [0.9, 3.04, 14.45], [-6.39, 7.74, 14.66], [2.74, 4.23, 15.05], [2.73, 6.52, 15.22], [-4.64, 8.99, 15.91], [0.9, 5.01, 16.19], [-6.34, 7.46, 16.95], [0.99, 2.66, 17.59], [2.69, 6.33, 17.57], [2.76, 4.04, 17.44], [-4.27, 8.66, 18.34], [0.77, 5.04, 18.53], [0.91, 7.46, 7.41], [0.92, 9.7, 7.54], [-4.58, 6.29, 8.0], [2.75, 10.92, 8.15], [2.74, 8.59, 8.65], [0.91, 12.38, 9.0], [0.91, 10.02, 9.76], [0.92, 7.69, 9.75], [2.75, 11.21, 10.36], [-4.58, 6.54, 10.4], [2.74, 8.93, 11.07], [0.91, 12.02, 11.43], [0.91, 7.43, 12.05], [0.92, 9.74, 12.2], [-4.57, 6.24, 12.68], [2.74, 10.93, 12.81], [2.75, 8.5, 13.43], [0.93, 12.46, 13.82], [0.93, 10.04, 14.45], [0.93, 7.72, 14.53], [2.75, 11.24, 15.06], [-4.56, 6.56, 15.28], [2.76, 8.96, 15.8], [0.89, 12.03, 16.18], [0.89, 7.39, 16.78], [0.91, 9.7, 17.01], [-4.43, 6.38, 17.69], [2.68, 11.04, 17.42], [2.59, 8.61, 18.12], [0.95, 12.45, 18.46], [4.57, 7.46, 7.41], [-2.74, 2.72, 7.54], [-0.92, 6.29, 8.0], [-0.91, 3.94, 8.15], [-0.92, 1.61, 8.65], [-2.75, 5.4, 9.0], [-2.74, 3.04, 9.76], [4.57, 7.69, 9.75], [-0.91, 4.23, 10.36], [-0.92, 6.54, 10.4], [-0.91, 1.94, 11.07], [-2.74, 5.04, 11.43], [4.57, 7.43, 12.05], [-2.74, 2.75, 12.2], [-0.91, 6.24, 12.68], [-0.91, 3.94, 12.81], [-0.91, 1.52, 13.46], [-2.76, 5.44, 13.84], [-2.74, 3.04, 14.48], [4.56, 7.72, 14.58], [-0.93, 4.23, 15.08], [-0.92, 6.55, 15.18], [-0.89, 1.96, 15.88], [-2.75, 5.07, 16.29], [4.53, 7.43, 16.83], [-2.83, 2.7, 17.21], [-0.99, 6.13, 17.45], [-0.92, 3.84, 17.42], [-1.0, 1.51, 18.15], [-2.51, 6.92, 19.0], [-3.95, 7.71, 35.79], [-2.87, 10.98, 35.49], [-0.21, 13.64, 35.24], [-0.29, 11.13, 34.7], [-5.61, 8.42, 33.97], [-2.69, 8.87, 33.85], [-0.75, 13.04, 32.71], [-0.87, 10.49, 32.31], [-5.35, 6.33, 32.38], [-4.36, 9.57, 32.01], [-6.04, 8.02, 30.39], [-0.56, 13.19, 29.99], [-3.94, 7.76, 28.91], [-5.77, 5.95, 28.51], [-0.17, 11.33, 26.99], [-6.51, 7.57, 26.51], [-3.69, 10.36, 26.43], [-3.8, 7.83, 26.09], [-1.85, 12.03, 25.15], [1.01, 12.44, 24.94], [-4.35, 9.62, 24.0], [-4.46, 7.1, 23.65], [-1.65, 9.91, 23.58], [-0.65, 13.14, 23.11], [-2.32, 11.55, 21.61], [-4.24, 9.59, 21.13], [-0.18, 11.31, 20.11], [-2.07, 9.53, 19.65], [0.93, 3.05, 35.79], [2.01, 6.32, 35.49], [4.67, 8.98, 35.24], [4.59, 6.48, 34.7], [-0.73, 3.76, 33.97], [2.19, 4.21, 33.85], [4.13, 8.39, 32.71], [4.0, 5.84, 32.31], [-0.47, 1.68, 32.38], [0.52, 4.91, 32.01], [-1.16, 3.36, 30.39], [4.32, 8.53, 29.99], [0.94, 3.11, 28.91], [-0.89, 1.29, 28.51], [4.71, 6.68, 26.99], [-1.64, 2.91, 26.51], [1.19, 5.7, 26.43], [1.08, 3.18, 26.09], [3.03, 7.37, 25.15], [5.9, 7.78, 24.94], [0.52, 4.99, 24.0], [0.43, 2.46, 23.64], [3.24, 5.22, 23.58], [4.22, 8.49, 23.12], [2.49, 6.89, 21.7], [0.58, 5.12, 21.11], [4.7, 6.76, 20.34], [2.77, 4.77, 19.87], [-1.51, 5.38, 35.79], [-0.43, 8.65, 35.49], [2.23, 11.31, 35.24], [2.15, 8.81, 34.7], [-3.17, 6.09, 33.97], [-0.25, 6.54, 33.85], [1.69, 10.71, 32.71], [1.56, 8.16, 32.31], [-2.91, 4.01, 32.38], [-1.92, 7.24, 32.01], [-3.6, 5.69, 30.39], [1.88, 10.86, 29.99], [-1.5, 5.43, 28.91], [-3.33, 3.62, 28.51], [2.27, 9.0, 26.99], [-4.08, 5.24, 26.51], [-1.25, 8.03, 26.43], [-1.36, 5.5, 26.09], [0.59, 9.7, 25.15], [3.45, 10.11, 24.94], [-1.91, 7.31, 23.99], [-2.02, 4.78, 23.65], [0.78, 7.58, 23.59], [1.78, 10.83, 23.12], [0.08, 9.27, 21.65], [-1.71, 7.39, 21.14], [2.27, 9.06, 20.31], [0.49, 7.27, 19.57]], "relaxed_positions_A": [[-2.75, 7.46, 7.41], [-2.74, 9.7, 7.54], [6.4, 6.29, 8.0], [-0.91, 10.92, 8.15], [-0.92, 8.59, 8.65], [4.57, 5.4, 9.0], [-2.74, 10.02, 9.76], [-2.74, 7.69, 9.75], [-0.91, 11.21, 10.36], [6.4, 6.54, 10.4], [-0.91, 8.93, 11.07], [4.57, 5.04, 11.43], [-2.75, 7.43, 12.05], [-2.74, 9.74, 12.2], [6.4, 6.24, 12.68], [-0.91, 10.93, 12.81], [-0.91, 8.5, 13.43], [4.57, 5.45, 13.83], [-2.75, 10.01, 14.47], [-2.76, 7.69, 14.48], [-0.91, 11.22, 15.06], [6.41, 6.54, 15.17], [-0.9, 8.98, 15.76], [4.6, 5.03, 16.18], [-2.75, 7.48, 16.71], [-2.76, 9.79, 17.01], [6.45, 6.26, 17.44], [-0.91, 10.9, 17.52], [-0.95, 8.43, 17.94], [4.65, 5.32, 18.53], [-6.41, 7.46, 7.41], [0.92, 2.72, 7.54], [2.74, 6.29, 8.0], [2.75, 3.94, 8.15], [-4.57, 8.59, 8.65], [0.91, 5.4, 9.0], [0.91, 3.04, 9.76], [-6.4, 7.69, 9.75], [2.75, 4.23, 10.36], [2.74, 6.54, 10.4], [-4.57, 8.93, 11.07], [0.91, 5.04, 11.43], [-6.4, 7.43, 12.05], [0.92, 2.75, 12.2], [2.74, 6.24, 12.68], [2.74, 3.94, 12.81], [-4.6, 8.5, 13.46], [0.91, 5.44, 13.84], [0.9, 3.03, 14.44], [-6.39, 7.73, 14.67], [2.73, 4.21, 15.07], [2.74, 6.5, 15.24], [-4.64, 8.97, 15.91], [0.89, 5.02, 16.21], [-6.35, 7.44, 16.94], [0.98, 2.65, 17.55], [2.69, 6.32, 17.6], [2.73, 4.02, 17.45], [-4.29, 8.63, 18.31], [0.78, 5.03, 18.56], [0.91, 7.46, 7.41], [0.92, 9.7, 7.54], [-4.58, 6.29, 8.0], [2.75, 10.92, 8.15], [2.74, 8.59, 8.65], [0.91, 12.38, 9.0], [0.91, 10.02, 9.76], [0.92, 7.69, 9.75], [2.75, 11.21, 10.36], [-4.58, 6.54, 10.4], [2.74, 8.93, 11.07], [0.91, 12.02, 11.43], [0.91, 7.43, 12.05], [0.92, 9.74, 12.2], [-4.57, 6.24, 12.68], [2.74, 10.93, 12.81], [2.76, 8.49, 13.44], [0.93, 12.46, 13.83], [0.93, 10.02, 14.45], [0.93, 7.71, 14.54], [2.75, 11.22, 15.08], [-4.57, 6.53, 15.29], [2.74, 8.93, 15.82], [0.89, 12.03, 16.19], [0.9, 7.4, 16.77], [0.92, 9.7, 17.13], [-4.47, 6.37, 17.72], [2.71, 11.03, 17.4], [2.6, 8.58, 18.16], [0.93, 12.33, 18.48], [4.57, 7.46, 7.41], [-2.74, 2.72, 7.54], [-0.92, 6.29, 8.0], [-0.91, 3.94, 8.15], [-0.92, 1.61, 8.65], [-2.75, 5.4, 9.0], [-2.74, 3.04, 9.76], [4.57, 7.69, 9.75], [-0.91, 4.23, 10.36], [-0.92, 6.54, 10.4], [-0.91, 1.94, 11.07], [-2.74, 5.04, 11.43], [4.57, 7.43, 12.05], [-2.74, 2.75, 12.2], [-0.91, 6.24, 12.68], [-0.91, 3.94, 12.81], [-0.91, 1.51, 13.46], [-2.75, 5.43, 13.86], [-2.74, 3.02, 14.49], [4.56, 7.72, 14.6], [-0.92, 4.21, 15.09], [-0.92, 6.53, 15.19], [-0.89, 1.94, 15.88], [-2.73, 5.07, 16.3], [4.55, 7.4, 16.83], [-2.82, 2.67, 17.2], [-0.98, 6.14, 17.49], [-0.93, 3.84, 17.41], [-1.0, 1.48, 18.17], [-2.51, 7.03, 19.05], [-3.93, 7.72, 35.89], [-2.85, 10.99, 35.59], [-0.19, 13.65, 35.34], [-0.28, 11.15, 34.8], [-5.59, 8.44, 34.08], [-2.67, 8.89, 33.95], [-0.73, 13.06, 32.81], [-0.86, 10.51, 32.41], [-5.34, 6.35, 32.48], [-4.34, 9.59, 32.11], [-6.02, 8.03, 30.49], [-0.54, 13.21, 30.09], [-3.92, 7.78, 29.01], [-5.75, 5.97, 28.61], [-0.15, 11.35, 27.09], [-6.5, 7.58, 26.61], [-3.67, 10.37, 26.54], [-3.79, 7.85, 26.19], [-1.83, 12.05, 25.26], [1.03, 12.44, 25.03], [-4.32, 9.63, 24.11], [-4.43, 7.11, 23.74], [-1.62, 9.91, 23.66], [-0.63, 13.16, 23.21], [-2.31, 11.61, 21.7], [-4.17, 9.66, 21.24], [-0.14, 11.35, 20.26], [-2.04, 9.6, 19.64], [0.95, 3.07, 35.89], [2.03, 6.34, 35.59], [4.69, 9.0, 35.34], [4.6, 6.5, 34.8], [-0.71, 3.78, 34.08], [2.21, 4.23, 33.95], [4.15, 8.4, 32.81], [4.02, 5.85, 32.41], [-0.46, 1.7, 32.48], [0.53, 4.93, 32.11], [-1.14, 3.38, 30.49], [4.34, 8.55, 30.09], [0.96, 3.12, 29.01], [-0.87, 1.31, 28.61], [4.73, 6.69, 27.09], [-1.62, 2.93, 26.61], [1.2, 5.72, 26.54], [1.09, 3.19, 26.19], [3.05, 7.39, 25.26], [5.91, 7.79, 25.04], [0.54, 4.99, 24.11], [0.45, 2.47, 23.73], [3.26, 5.24, 23.68], [4.25, 8.49, 23.21], [2.53, 6.87, 21.78], [0.57, 5.14, 21.11], [4.7, 6.77, 20.35], [2.8, 4.78, 19.9], [-1.49, 5.4, 35.89], [-0.41, 8.67, 35.59], [2.25, 11.33, 35.34], [2.16, 8.82, 34.8], [-3.15, 6.11, 34.08], [-0.23, 6.56, 33.95], [1.71, 10.73, 32.81], [1.58, 8.18, 32.41], [-2.9, 4.02, 32.48], [-1.91, 7.26, 32.11], [-3.58, 5.71, 30.49], [1.9, 10.88, 30.09], [-1.48, 5.45, 29.01], [-3.31, 3.64, 28.61], [2.29, 9.02, 27.09], [-4.06, 5.26, 26.61], [-1.23, 8.04, 26.54], [-1.35, 5.52, 26.19], [0.61, 9.72, 25.26], [3.47, 10.11, 25.03], [-1.89, 7.31, 24.1], [-2.0, 4.79, 23.74], [0.8, 7.58, 23.66], [1.8, 10.83, 23.21], [0.11, 9.27, 21.72], [-1.66, 7.44, 21.15], [2.32, 9.04, 20.37], [0.53, 7.29, 19.56]], "largest_force_eV_per_A": 0.041}, "notes_on_the_results": {"warnings": ["The joined cell has rearranged, moving an atom of Co in Co₂Si by 1.6 Å, and another search could end elsewhere.", "Co₂Si relaxed to a volume 6% under that of the measured structure from which it started."]}, "run_times": ["structure search with the learned potential PET-MAD and D3 (204 atoms): 699 s on 16 vCPUs (AMD EPYC).", "r²SCAN+rVV10 relaxation of a slab in our DFT code, 7 runs (84 to 204 atoms): 120 to 977 s each on 16 vCPUs (AMD EPYC, Intel Xeon).", "r²SCAN+rVV10 single point of a slab in our DFT code, 3 runs (204 atoms): 364 to 460 s each on 60 vCPUs (Intel Xeon).", "r²SCAN+rVV10 single point of a slab in our DFT code, 4 runs (84 to 120 atoms): 70 to 279 s each on 16 vCPUs (AMD EPYC, Intel Xeon)."]}